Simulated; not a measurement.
{"formula": "Na2Ta4O11", "space_group": "R-3c", "property": "point defect", "of": {"defect": "interstitial O"}, "method": {"name": "HSE06 supercell at one k-point, with the atoms held where r²SCAN left them after a search in PBEsol, and corrected for its size", "program": "VASP 6.6.1, with our DFT code for the band gap and the permittivities, and pydefect 0.10.1 for the correction"}, "notes": ["Charges from +4 to −2 were calculated, in a supercell of 102 atoms whose images lie 10.8 Å apart. There, at one mean-value k-point, away from Γ, VASP relaxed 23 defect structures with PBEsol, and then, with r²SCAN, the best at each charge that the defect held. A relaxation stops, often at its first step in the second functional, once it is predicted to gain under 4 meV more in the first or 8 meV in the second, and that gain is counted. One that runs out of steps may have up to 50 meV left. The size correction (after Kumagai and Oba) uses a static permittivity of 43 to 75 by axis.", "Only its likeliest places were calculated, so a lower one may have been missed.", "The remaining notes are on the crystal's structure and ground state.", "In a wide-gap oxide of Ti, V, Nb, Ta, Mo or W, the gap in r²SCAN is typically 0 to 15% below the measured edge of absorption, by our tests.", "With spin–orbit coupling a gap in r²SCAN is usually too narrow, so it needn't be nearer the real one than the gap without."], "caution": "Some of these results are doubtful; see the notes after them.", "values": {"stable_charges": null, "transition_levels": null}, "structure": {"cell": {"a": 6.212, "c": 36.685}, "sites": [["Na", "12c", 0, 0, 0.1655], ["Ta", "6b", 0, 0, 0], ["Ta", "18e", 0.3633, 0, 0.25], ["O", "12c", 0, 0, 0.0939], ["O", "18e", 0.752, 0, 0.25], ["O", "36f", 0.0319, 0.2775, 0.5307]], "relaxed_in": "r²SCAN", "starting_structure": "a measured one from the Crystallography Open Database"}, "ground_state": {"method": "r²SCAN", "program": "our DFT code", "energy_above_hull_meV_per_atom": 0, "magnetic_order": "none"}, "notes_on_the_results": {"notes": ["VASP then ran HSE06 on seven of the defect's structures and on the perfect cell, with the atoms held. Those are the states that were stable in r²SCAN or might become so, and the hybrid hasn't tested any other charge. The valence-band top is the perfect cell's highest level, moved by r²SCAN's step from its k-point to the true top, and the gap of 5.0 eV is HSE06's by our DFT code. These values leave out spin–orbit coupling, which narrows the ground state's gap by 0.13 eV.", "Its levels in HSE06 aren't settled, since not every run finished soundly.", "Counting from the valence-band top, the study from r²SCAN's energies, in the same gap, has (+4/+3) at 0.11 eV; (+3/+2) at 0.63 eV; (+2/+1) at 0.94 eV; (+1/0) at 1.41 eV; (0/−2) at 2.32 eV. Not all of that study's levels are settled.", "These further numbers aren't settled. By HSE06's own states, at +3, +2, +1, 0, −1 and −2, (+3/+2) lies 0.46 eV above the valence-band top, (+2/+1) lies 1.09 eV above the valence-band top, (+1/0) lies 1.42 eV above the valence-band top and (0/−2) lies 2.46 eV above the valence-band top.", "The remaining notes are on the crystal's structure and ground state.", "The ground state's band edges weren't searched for again with spin–orbit coupling, so its gap with that may be too wide."], "on_the_method": {"known_error": "This sort of defect wasn't checked systematically, but donors' levels deeper than 0.1 eV were 0.3 eV from measured ones on average, and anion vacancies' 0.5 eV."}}, "run_times": {"this_property": ["Our DFT code, r²SCAN single point (34 atoms, 32 k-points): 26 s on 4 vCPUs (Intel Xeon).", "Our DFT code, HSE06 single point (34 atoms, 16 k-points): 34 s on 16 vCPUs (AMD EPYC).", "Our DFT code, r²SCAN single point with band energies (34 atoms, 50 k-points, bands at 4 k-points): 13 s on 4 vCPUs (AMD EPYC).", "Our DFT code, r²SCAN DFPT Γ-point phonons, permittivity and Born charges with their ground state (34 atoms, 32 k-points, further k-points of its own for the field's response): 93 s on 16 vCPUs (AMD EPYC).", "pydefect, finite-size charge corrections, 29 runs: 2 to 3 s each on 4 vCPUs, summing to 62 s.", "Its runs, timed or not, include those on the perfect crystal, and the semilocal search for the defect's structures."]}}